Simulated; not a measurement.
{"formula": "Ca5Ga2As6", "space_group": "Pbam", "property": "point defect", "of": {"defect": "O on As's site", "site": ["As", "4h", 0.019, 0.407, 0.5]}, "method": {"name": "r²SCAN supercell at one k-point, searched from several starting structures in PBEsol, corrected for its size, and set against HSE06's band edges", "program": "VASP 6.6.1, with our DFT code for the band edges and the permittivity, and pydefect 0.10.1 for the correction"}, "notes": ["Charges from +1 to −1 were calculated, in a supercell of 78 atoms whose images lie 11.4 Å apart. There, at one mean-value k-point, away from Γ, VASP relaxed twelve defect structures with PBEsol, and then, with r²SCAN, the best at each charge that the defect held. A relaxation stops, often at its first step in the second functional, once it is predicted to gain under 4 meV more in the first or 8 meV in the second, and that gain is counted. One that runs out of steps may have up to 50 meV left. The size correction (after Kumagai and Oba) uses a static permittivity of 15.6 to 19.2 by axis, from our DFT code's perturbation theory with r²SCAN. That functional gives this crystal a direct gap of only 0.39 eV, so the permittivity is a rough one, from a coarse k-mesh that avoids the points of high symmetry. Of three sites it is on the one that is lowest at a charge of +1, by 0.26 and 0.75 eV in PBEsol. Its other charges were started only there, and on another site its levels may differ.", "O₂ is taken as no richer than at 1000 K and 1 bar, and all else is at 0 K.", "Only the nearest neighbours are listed, so longer bonds may be left out."], "caution": "Some of these results are doubtful; see the notes after them.", "structure": {"cell": {"a": 11.38, "b": 13.171, "c": 4.144}, "sites": [["Ca", "2a", 0, 0, 0], ["Ca", "4g", 0.0888, 0.2518, 0], ["Ca", "4g", 0.175, 0.5145, 0], ["Ga", "4h", 0.1723, 0.7121, 0.5], ["As", "4g", 0.1613, 0.8185, 0], ["As", "4h", 0.019, 0.407, 0.5], ["As", "4h", 0.1561, 0.0976, 0.5]], "relaxed_in": "r²SCAN", "starting_structure": "a measured one from the Crystallography Open Database"}, "values": {"host_band_gap_eV": 0.7, "stable_charges": [0, -1], "further_charges_may_be_stable": true, "transition_levels": [{"charges": "0/-1", "above_valence_band_eV": null, "below_conduction_band_eV": null}], "formation_energy_with_fermi_level_at_valence_band_top_eV": {"0": null, "-1": 1.34}, "formation_energy_with_fermi_level_in_mid_gap_eV": 0.99, "growth_for_these_energies": {"favours_the_defect": "most", "chemical_potentials_from_elements_at_0_K_eV": {"O": -4.25, "As": -0.5}, "in_equilibrium_with": ["solid Ca₃Ga₂As₄ (structure by analogy)", "solid CaO from the Materials Project"]}}, "ground_state": {"method": "r²SCAN", "program": "our DFT code", "energy_above_hull_meV_per_atom": 0, "magnetic_order": "none"}, "notes_on_the_results": {"notes": ["Aligned by the mean electrostatic potential, HSE06's valence-band top lies 0.17 eV below r²SCAN's, and its conduction-band bottom 0.16 eV above r²SCAN's, whose gap is 0.37 eV with the supercell's settings. Unless it is said below, a deep level stays put while those edges move, so its depth changes by that edge's shift.", "The level (0/−1) isn't settled: at a charge of 0, the search for a trapped hole found only one that is spread over many atoms, whose depth this method can't give. It isn't known whether the defect can turn positive.", "At a charge of −1, it has 1 Ga at 1.91 Å and 2 Ca at 2.23 Å, where As had 1 As at 2.49 Å, 1 Ga at 2.68 Å and 2 Ca at 3.02 Å (of which 1 As is now 3.47 Å away), and lies 1.1 Å off the site.", "By a count of its electrons it could be a donor, but no run at a positive charge gave a state that is counted. r²SCAN's valence band lies above HSE06's, and may cover a donor level. So any level near that band may be wrong, and a positive charge may be stable.", "These numbers aren't settled, and are only for information. With the Fermi level at the valence-band top, the formation energy came out at 1.32 eV or less at a charge of 0. A bound isn't a run's energy, but that of the next charge with a weakly bound carrier added.", "The remaining notes are on the crystal's structure and ground state.", "In r²SCAN, a gap as narrow as this crystal's is often half the real one, or less."], "on_the_method": {"known_error": "Twenty donors' levels were 0.15 eV from measured ones on average, but the seven deeper than 0.1 eV were 0.4 off and the worst 1.4; formation energies were 0.5 eV off for Schottky and Frenkel pairs, nearly all in halides, and a like calculation of neutral oxygen vacancies was 0.8 eV off."}}, "run_times": {"this_property": ["Our DFT code, r²SCAN single point (26 atoms, 20 k-points): 24 s on 4 vCPUs (AMD EPYC).", "Our DFT code, HSE06 single point with band energies (26 atoms, 24 k-points, bands at 2 k-points): 5.7 min on 32 vCPUs (AMD EPYC).", "Our DFT code, r²SCAN single point with band energies (26 atoms, 32 k-points, bands at 4 k-points): 29 s on 4 vCPUs (AMD EPYC).", "Our DFT code, r²SCAN DFPT permittivity and Born charges with their ground state (26 atoms, 12 k-points): 6.8 min on 16 vCPUs (AMD EPYC).", "Our DFT code, r²SCAN DFPT Γ-point phonons with their ground state (26 atoms, 12 k-points): 34 min on 16 vCPUs (AMD EPYC).", "pydefect, finite-size charge corrections, 12 runs: 2 to 3 s each on 4 vCPUs (AMD EPYC), summing to 28 s.", "Its runs, timed or not, include those on the perfect crystal, and any on an element, but not those behind its hull of competing phases."]}}